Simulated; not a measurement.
{"formula": "ThIr2Ge2", "space_group": "P4/nmm", "property": "optical response and colour of a metal", "method": {"name": "r²SCAN", "program": "dft", "known_error": "In our tests on 21 metals, its reflectance near 633 nm missed the measured one by 4 percentage points in the median, but by 19 to 28 in copper, TiN and AuAl₂, and in an earlier test by 38 in VN."}, "notes": ["The spectrum is that of independent particles, without local fields or spin–orbit coupling. The free electrons' damping isn't calculated, but taken as 0.1 eV. The transitions between bands are smeared by 0.1 eV, and their lifetimes, which would smooth peaks and dips, are left out.", "A reflectance is a flat surface's at normal incidence, and the colour is that of its mirror reflection in daylight. They and ε are means over polarisations. The film is free-standing and has that mean ε, and the sunlight is AM1.5G. The sphere is far smaller than the wavelength, and a value for a range is a mean over photon energy. The dip is the lowest clear local minimum from 390 to 750 nm, and its place is only rough.", "The lowest plasmon is taken as the first energy at which ε₁ rises through zero with an ε₂ under 2, or under 5 if that zero is sharp. The strongest peak of energy loss can lie far higher. Over 8 eV ε₁ often grazes zero, so the plasmon can be many eV wide, and another zero could have counted. Its energy hasn't been tested against measurement."], "structure": {"origin_choice": 2, "cell": {"a": 4.26, "c": 10.115}, "sites": [["Th", "2c", 0.25, 0.25, 0.2542], ["Ir", "2a", 0.75, 0.25, 0], ["Ir", "2c", 0.25, 0.25, 0.6273], ["Ge", "2b", 0.75, 0.25, 0.5], ["Ge", "2c", 0.25, 0.25, 0.8682]], "relaxed_in": "r²SCAN", "starting_structure": "a calculated one from the Materials Project"}, "values": {"unscreened_plasma_energy_of_free_electrons_eV": 3.53, "least_unscreened_plasma_energy_over_polarisations_eV": 1.86, "polarisation_of_plasmon_and_onset": "across c", "lowest_plasmon_eV": 17.75, "interband_onset_eV": null, "reflectance_percent": {"450 nm": 48, "550 nm": 43, "633 nm": 48, "650 nm": 48}, "permittivity_at_633_nm": {"ε1": 4.7, "ε2": 17}, "dip_in_reflectance": {"wavelength_nm": 550, "reflectance_percent": 43}, "interband_ε2": {"0.5 eV": 34, "0.75 eV": 22, "1 eV": 22, "1.25 eV": 23, "1.5 eV": 21, "2 eV": 16, "3 eV": 14, "5 eV": 13}, "colour_CIELAB": {"L*": 73, "a*": 3, "b*": -3, "C*": 4}, "sunlight_absorbed_by_an_opaque_piece_percent": 49, "daylight_through_a_10_nm_film_percent": 28, "width_of_hyperbolic_range_eV": 0.0, "absorption_of_a_small_sphere_in_water_um2_per_um3": {"400 to 700 nm": 13, "700 to 1350 nm": 5.7}, "mean_interband_ε2_from_800_to_2500_nm": 23}, "ground_state": {"method": "r²SCAN", "program": "dft", "energy_above_hull_meV_per_atom": 0, "magnetic_order": "none"}, "notes_on_the_results": {"notes": ["The free electrons' plasma energy is 3.53 eV (4.1 across c and 1.9 along c). The plasmon is given for light polarised across c, where the crystal conducts best. That polarisation's ε₁ first rises through zero at 0.98 eV, but with an ε₂ of 18 that is too damped to count as a plasmon. The lowest zero that is sharp, or has little loss, is the plasmon at 17.75 eV.", "Up to 8 eV, the mean ε₂ of the transitions between bands has a local peak of 13 at 5.0 eV. For light polarised across c, the ε₂ of the transitions between bands is already over 1 at 0.3 eV, the lowest energy that is looked at, so no onset is given. A clear window, in which it stays under 1 just above the plasmon, is looked for only where the plasmon lies under 5 eV.", "At 633 nm, by axis, ε is 7.6 + 16i across c and −0.93 + 18i along c. Depending on the polarisation, it reflects 45% across c and 53% along c, a contrast of 8 points.", "The absorption of a small sphere of it in water has no strong, clear peak between 0.5 and 5 eV, but rises to 34 μm² per μm³ by 5 eV. The sphere's plasmon needs ε₁ near −3.5 and a small ε₂.", "From 1.55 eV to 2.08 eV, ε₁ is negative for one polarisation and positive for another, and that is the widest of several such stretches. But to count as hyperbolic it has to be larger in size than ε₂ in both, and no such range is 0.05 eV wide. Within that stretch it comes nearest at 1.68 eV, where ε is 8.5 + 18i across c and −2.4 + 25i along c."]}, "run_times": {"this_property": ["r²SCAN single point with independent-particle optics (10 atoms, 294 k-points, 98 empty bands): 30 min on 4 vCPUs (AMD EPYC)."]}}